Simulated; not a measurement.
{"formula": "Y5Bi3S", "space_group": "P6_3/mcm", "property": "relaxed structure and formation energy", "method": {"name": "r²SCAN+rVV10", "program": "dft", "known_error": "On compounds with a large volume per atom in our tests, it missed measured formation enthalpies by 0.06 eV per atom and volumes by 1.7% on average. Its competing phases and elements may have used any of our builds. Put on one zero, their energies agreed within 0.13 meV per atom in nine of ten, but about one magnetic run in fifty ended in another state."}, "notes": ["A learned potential took the relaxation's first steps, and DFT finished it. No distortion of lower symmetry was looked for, except any that an order of spins or orbitals brings, so the crystal may be unstable against one.", "The values with spin–orbit coupling rest on a further run, with no atom moved and the spins started along c. All the others leave it out. In our tests on four compounds of Pb, formation energies lay 0.12 eV per atom below measured enthalpies on average without the coupling, and 0.03 below with it.", "The hull is built from a list of measured and predicted phases of these elements, in the same method. Most of those were relaxed by a learned potential and then loosely by DFT, which in a few left the potential's cell as it was.", "In our tests the cohesive energies of 22 transition metals missed by 0.4 eV per atom on average, and a compound carries its elements' errors in proportion.", "Without spin–orbit coupling, which lowers free atoms of Tl, Pb, Bi and Po, the cohesive energy is too high.", "The states at the Fermi level are averaged over about 0.1 eV.", "A label such as Y1 counts that element's sites, in the structure's order.", "The formation energy is relative to hcp Y (ferromagnetic in r²SCAN+rVV10, unlike the real metal; the moments lower that metal by about 40 meV per Y atom), rhombohedral Bi and orthorhombic S₈.", "Our list of phases has no other structure of this formula, so none was compared."], "caution": "Some of these results are doubtful; see the notes after them.", "values": {"formation_energy_eV_per_atom": -1.298, "energy_above_hull_meV_per_atom": 0, "cohesive_energy_eV_per_atom": 4.9, "band_gap_eV": 0.0, "states_at_fermi_level_per_eV_per_atom": 0.55, "unenhanced_sommerfeld_coefficient_mJ_per_K2_per_mol_of_atoms": 1.31, "density_g_per_cm3": 7.76, "volume_Å3_per_atom": 26.24, "magnetic_order": "antiferromagnetic", "kind_of_order_is_decided_in_this_method": false, "net_moment_μB_per_formula_unit": 0.0, "formation_energy_with_spin_orbit_eV_per_atom": -1.273, "band_gap_with_spin_orbit_eV": 0.0, "states_at_fermi_level_with_spin_orbit_per_eV_per_atom": 0.56, "dimensions_of_bonding": 3, "is_polar": false, "nearest_neighbours_Å": {"Y–S": 2.8, "Y–Bi": 3.16}, "neighbours": {"Y1": "6 Bi at 3.24 Å and 8 Y (2 at 3.28 and 6 at 3.86 Å)", "Y2": "2 S at 2.80 Å (72° apart), 5 Bi (2 at 3.16, 1 at 3.25 and 2 at 3.55 Å) and 10 Y (4 at 3.86, 2 at 3.92 and 4 at 3.99 Å)", "Bi": "9 Y at 3.16 to 3.55 Å", "S": "6 Y at 2.80 Å [SY₆ octahedron]"}, "shortest_distances_of_other_pairs_Å": {"Bi–Bi": 3.8}, "lowest_mixture_of_other_formulas": [{"formula": "Y5Bi3", "space_group": "Pnma", "share_of_atoms": 0.444, "formation_energy_eV_per_atom": -0.889, "structure_is_from": "the Materials Project"}, {"formula": "YBi", "space_group": "Fm-3m", "share_of_atoms": 0.333, "formation_energy_eV_per_atom": -1.141, "structure_is_from": "the Materials Project"}, {"formula": "YS", "space_group": "Fm-3m", "share_of_atoms": 0.222, "formation_energy_eV_per_atom": -2.308, "structure_is_from": "the Materials Project"}], "energy_above_that_mixture_meV_per_atom": -9}, "structure": {"cell": {"a": 9.115, "c": 6.565}, "sites": [["Y", "4d", "1/3", "2/3", 0], ["Y", "6g", 0.2484, 0, 0.25], ["Bi", "6g", 0.6045, 0, 0.25], ["S", "2b", 0, 0, 0]], "relaxed_in": "r²SCAN+rVV10", "before_relaxation": {"source": "a guess, made by putting other elements into another crystal's structure, and relaxing or resizing it with learned potentials", "space_group": "P6_3/mcm", "cell": {"a": 9.129, "c": 6.601}, "sites": [["Y", "4d", "1/3", "2/3", 0], ["Y", "6g", 0.2455, 0, 0.25], ["Bi", "6g", 0.6052, 0, 0.25], ["S", "2b", 0, 0, 0]]}}, "notes_on_the_results": {"notes": ["The relaxed crystal is itself among the listed phases, one built by analogy with a form of La₅Pb₃S.", "The magnetic order is undecided, since the lowest states are too close to rank with confidence. DFT often gives a metal weak moments that the real one lacks, so this one's may not be real."]}, "run_times": {"relaxation_and_ground_state": ["The learned potential PET-MAD, first guess at the structure, which DFT may not use (18 atoms): 17 s on 4 vCPUs (AMD EPYC).", "r²SCAN+rVV10 single point, 2 runs (18 atoms): 21 s (96 k-points, light settings) and 37 s (36 k-points, spin-polarised) on 4 vCPUs (AMD EPYC).", "r²SCAN+rVV10 single point, 18 runs: from 12 s (18 atoms, 288 k-points) to 73 s (36 atoms, 48 k-points, spin-polarised, light settings) on 16 vCPUs (AMD EPYC), summing to 11 min.", "r²SCAN+rVV10 relaxation (18 atoms, 96 k-points, spin-polarised, 5 steps): 26 s on 16 vCPUs (AMD EPYC).", "r²SCAN+rVV10 single point with band energies (18 atoms, 288 k-points, bands at 68 k-points, spin-polarised): 75 s on 16 vCPUs (AMD EPYC).", "r²SCAN+rVV10 single point with density of states (18 atoms, 80 k-points, 640-point k-mesh for the density of states, spin-polarised): 36 s on 16 vCPUs (AMD EPYC).", "r²SCAN+rVV10+SOC single point with density of states (18 atoms, 80 k-points, 640-point k-mesh for the density of states): 1.9 min on 16 vCPUs (AMD EPYC).", "Together these used 4.2 vCPU-hours."]}}